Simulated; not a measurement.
{"formula": "SnSb4Te7", "space_group": "P-3m1", "property": "Mössbauer parameters", "of": {"nucleus": "121Sb"}, "method": {"name": "r²SCAN+rVV10", "program": "dft", "known_error": "These runs use's own PAW data, which differ from the ground state's."}, "notes": ["The parameters are for atoms at rest. Velocities are for the γ ray of 37.13 keV. The coupling is eQVzz, for the ground level's tabulated quadrupole moment Q of −543 mb (Stone, IAEA, INDC(NDS)-0833, 2021). A site's number counts its element's sites in the structure's order.", "Spin–orbit coupling is left out, which can move the gradients at and beside Sn, Sb and Te. In our tests it moved some heavy elements' by next to nothing, and Bi's in Bi₂Se₃ by over half.", "The remaining notes are on the crystal's structure and ground state.", "The ground state's two gaps alone don't show whether spin–orbit coupling has inverted the bands.", "Without spin–orbit coupling, a narrow gap in r²SCAN+rVV10 of a compound of Sb, Te, Hg or Tl can be too wide as well as too narrow.", "With spin–orbit coupling a gap in r²SCAN+rVV10 is usually too narrow, unless the bands are inverted, so it needn't be nearer the real one than the gap without."], "caution": "Some of these results are doubtful; see the notes after them.", "values": {"sites": {"Sb1": {"isomer_shift_mm_per_s": -6.11, "quadrupole_coupling_mm_per_s": 0.04, "Vzz_1e21_V_per_m2": -0.097, "asymmetry": 0, "Vzz_axis": "along c"}, "Sb2": {"isomer_shift_mm_per_s": -6.12, "quadrupole_coupling_mm_per_s": -0.24, "Vzz_1e21_V_per_m2": 0.55, "asymmetry": 0, "Vzz_axis": "along c"}}, "mean_isomer_shift_mm_per_s": -6.11}, "structure": {"cell": {"a": 4.316, "c": 24.254}, "sites": [["Sn", "1a", 0, 0, 0], ["Sb", "2d", "1/3", "2/3", 0.1598], ["Sb", "2d", "1/3", "2/3", 0.4191], ["Te", "1b", 0, 0, 0.5], ["Te", "2c", 0, 0, 0.2286], ["Te", "2d", "1/3", "2/3", 0.6505], ["Te", "2d", "1/3", "2/3", 0.9221]], "relaxed_in": "r²SCAN+rVV10", "starting_structure": "a calculated one from the Alexandria database"}, "ground_state": {"method": "r²SCAN+rVV10", "program": "dft", "energy_above_hull_meV_per_atom": 0, "magnetic_order": "none"}, "notes_on_the_results": {"notes": ["At Sb2, a coarser mesh of k-points changes the quadrupole coupling by 0.03 mm/s.", "By Löwdin's projections in the DFT code, Sb1's valence shell holds 1.93 s and 2.76 p electrons, of which the p orbital along the axis of Vzz holds 0.92 electrons, and the two across it 0.92 each on average; Sb2's valence shell holds 1.93 s and 2.76 p electrons, of which the p orbital along the axis of Vzz holds 0.92 electrons, and the two across it 0.92 each on average. These counts move charge from anions to cations, so they compare only between sites with like neighbours, and to about 0.03 electron. In our tests an imbalance of under 0.2 electron followed the gradient poorly. In a few test crystals an s electron was worth about −19 mm/s of shift, and a p electron +1.", "The isomer shift is against InSb, from the density at the nucleus by a straight line that is fitted to the measured shifts of 16 sites. How well it ranks similar crystals hasn't been tested.", "The remaining notes are on the crystal's structure and ground state.", "Learned potentials relaxed some other structures of this formula and put them higher, and DFT didn't calculate them, so one may still be lower."]}, "run_times": {"this_property": ["r²SCAN+rVV10 single point with electric field gradients (12 atoms, 576 k-points): 55 s on 4 vCPUs (Intel Xeon).", "r²SCAN+rVV10 single point with electric field gradients on a coarser k-mesh as a check (12 atoms, 288 k-points): 63 s on 4 vCPUs (Intel Xeon).", "r²SCAN+rVV10 single point (12 atoms, 144 k-points): 43 s on 4 vCPUs (AMD EPYC).", "Together these used 11 vCPU-minutes."]}}